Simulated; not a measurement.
{"material": "amorphous Mg₀.₇Si₀.₃O₀.₉₅N₀.₂₄ on GaN", "family": "amorphous insulators on GaN and silicon carbide", "design": {"channel": "GaN", "host": "Mg", "guest": "Si", "share": 0.3, "nitrogen": 0.2}, "what": "one cell of amorphous Mg₀.₇Si₀.₃O₀.₉₅N₀.₂₄", "formula": "Mg42N14O57Si18", "method": "Quenched from the melt with the learned potential PET-MAD, which also gave the vibrations, and relaxed with its cell in r²SCAN (our DFT code). The gap with vibrations is from one snapshot, so its difference from the gap at rest is noisy. A gap is at Γ. It passes over one filled level for every 20 anions, and up to as many empty ones that are spread over fewer than ten atoms. The optical permittivity is from r²SCAN in VASP.", "check_against_measurements": {"summary": "Barriers for holes were compared with 18 photoemission values from three groups, mostly of simple oxides on GaN. A change of insulator within one group's values was 0.63 eV off, against 1.03 eV for predicting no change, but among the metal oxides alone it was hardly better than predicting no change. Barriers for electrons failed the same check (1.6 eV off, no better than no change), and oxynitrides, the interface's own dipole and the other properties are unchecked.", "properties": {"barrier for holes": {"bar": "missed, with an error in a change of 0.63 eV, where 0.5 was allowed and predicting no change gives 1.03", "least_change_taken_as_resolved": "0.65 eV"}}, "failed": {"barrier for electrons": "an error in a change of 1.63 eV, against a bar of 0.50 and 1.60 for predicting no change"}}, "known_limit": "Against 12 measured cases on GaN and SiC, ten of this method's conduction edges were within about 0.8 eV, as often high as low. MgO's was about 3 eV too low, and that of an oxide of Al and Ti 1.5 eV too high. So a change in the barrier for electrons between insulators was no better than predicting none.", "caveats": ["By our own rule, a cell is partly crystallised if its cations' strongest Bragg peak is over half a perfect crystal's. Glassy ones have 0.15 to 0.4 of it, and some lie between.", "The hybrid's gaps of these glasses can miss those of real films by about 2 eV either way. Silica's is 9.9 eV against a measured 8.9 (Afanas'ev and Stesmans, 2000), and MgO's barriers on GaN are 2.3 eV for holes and 0.1 for electrons, against a measured 1.2 and 2.8 (Supardan and colleagues, 2019)."], "quench_ps": 14.7, "partly_crystallised": false, "density_g_cm3": 2.818, "optical_permittivity_zz": 2.922, "gap_ev": {"r2scan": 3.282, "hse06": 4.121, "dielectric_dependent_pbe0": 5.629, "dielectric_dependent_pbe0_with_vibrations": 5.437}, "cations": {"Mg": {"anions_around": 4.548, "median_bond_angstrom": 2.069}, "Si": {"anions_around": 4.0, "median_bond_angstrom": 1.655}}, "largest_force_left_ev_angstrom": 0.065, "structure_from_learned_potential": {"lattice_angstrom": [[11.598, 0.0, 0.0], [0.0, 11.598, 0.0], [0.0, 0.0, 11.598]], "sites_fractional": [["O", 0.4772, 0.904, 0.6536], ["O", 0.9851, 0.323, 0.5408], ["Mg", 0.6842, 0.9893, 0.2412], ["O", 0.9207, 0.1782, 0.2337], ["O", 0.4864, 0.2921, 0.8451], ["Mg", 0.8983, 0.0586, 0.1134], ["O", 0.9004, 0.7392, 0.3311], ["Si", 0.2521, 0.7988, 0.4196], ["O", 0.6989, 0.4045, 0.0319], ["Mg", 0.4921, 0.4013, 0.3018], ["O", 0.2801, 0.148, 0.2925], ["Mg", 0.2247, 0.0714, 0.4443], ["O", 0.2684, 0.3987, 0.5865], ["Mg", 0.7058, 0.498, 0.872], ["O", 0.553, 0.7717, 0.8266], ["Mg", 0.194, 0.0234, 0.9831], ["O", 0.8373, 0.1568, 0.6736], ["Mg", 0.4029, 0.1584, 0.8864], ["Mg", 0.8993, 0.5747, 0.282], ["O", 0.0527, 0.0785, 0.3769], ["Mg", 0.2171, 0.6154, 0.7372], ["Mg", 0.1086, 0.1643, 0.2264], ["Mg", 0.0585, 0.917, 0.2627], ["Mg", 0.3212, 0.2592, 0.1487], ["O", 0.7088, 0.8956, 0.9424], ["O", 0.4523, 0.9522, 0.1955], ["Mg", 0.9757, 0.1149, 0.5736], ["O", 0.9311, 0.3163, 0.0069], ["O", 0.3954, 0.7937, 0.4509], ["Mg", 0.625, 0.822, 0.6723], ["Mg", 0.033, 0.6798, 0.5575], ["O", 0.7583, 0.59, 0.177], ["O", 0.4056, 0.0695, 0.5001], ["N", 0.6832, 0.8169, 0.2844], ["O", 0.6497, 0.7157, 0.5431], ["N", 0.3648, 0.0751, 0.736], ["Si", 0.2521, 0.7773, 0.926], ["O", 0.1585, 0.1417, 0.6107], ["Mg", 0.919, 0.3384, 0.1915], ["Mg", 0.4176, 0.9173, 0.8241], ["Mg", 0.8599, 0.6379, 0.0401], ["Si", 0.4199, 0.411, 0.8819], ["O", 0.4987, 0.4028, 0.6381], ["Si", 0.5803, 0.3853, 0.5208], ["Si", 0.646, 0.7695, 0.9362], ["Mg", 0.5015, 0.6387, 0.4921], ["Mg", 0.9932, 0.8576, 0.9829], ["N", 0.3333, 0.4894, 0.7943], ["O", 0.6957, 0.3245, 0.5681], ["N", 0.9655, 0.5103, 0.1279], ["N", 0.4952, 0.2541, 0.1885], ["O", 0.9985, 0.9535, 0.6252], ["N", 0.3685, 0.606, 0.6023], ["Si", 0.734, 0.069, 0.7113], ["Mg", 0.1294, 0.3231, 0.6588], ["Si", 0.3306, 0.6137, 0.2694], ["O", 0.0856, 0.5318, 0.4908], ["O", 0.3411, 0.6788, 0.9804], ["O", 0.2324, 0.6719, 0.355], ["O", 0.1541, 0.2964, 0.1361], ["Si", 0.9156, 0.0845, 0.3415], ["N", 0.0692, 0.0016, 0.1023], ["Si", 0.4646, 0.0472, 0.6274], ["N", 0.8724, 0.9617, 0.2713], ["Mg", 0.2616, 0.5327, 0.0105], ["Mg", 0.2893, 0.998, 0.2132], ["Si", 0.3701, 0.4694, 0.6537], ["O", 0.57, 0.7544, 0.0505], ["Mg", 0.3503, 0.7836, 0.6223], ["Si", 0.9862, 0.4479, 0.9983], ["N", 0.7133, 0.0908, 0.0868], ["O", 0.7553, 0.3625, 0.243], ["Mg", 0.2527, 0.5332, 0.4769], ["O", 0.3171, 0.8945, 0.9791], ["O", 0.6264, 0.1059, 0.343], ["N", 0.761, 0.9287, 0.6837], ["O", 0.1198, 0.4571, 0.9583], ["O", 0.5683, 0.4973, 0.1866], ["O", 0.3846, 0.5192, 0.3582], ["O", 0.253, 0.5505, 0.1753], ["N", 0.6016, 0.1103, 0.6486], ["Si", 0.2224, 0.1162, 0.7367], ["O", 0.9152, 0.5317, 0.9022], ["Mg", 0.7532, 0.5704, 0.5502], ["Mg", 0.1918, 0.3054, 0.9632], ["Mg", 0.442, 0.6394, 0.8439], ["Mg", 0.6026, 0.2789, 0.7267], ["O", 0.1857, 0.7796, 0.5454], ["N", 0.3537, 0.3825, 0.0071], ["N", 0.274, 0.7804, 0.7816], ["O", 0.7341, 0.3456, 0.8052], ["O", 0.8766, 0.7956, 0.107], ["Mg", 0.4813, 0.0927, 0.1015], ["Mg", 0.5201, 0.3799, 0.0645], ["N", 0.2144, 0.9096, 0.3409], ["Mg", 0.4956, 0.8525, 0.3259], ["O", 0.8888, 0.763, 0.5867], ["O", 0.2117, 0.2385, 0.8078], ["Mg", 0.1206, 0.4504, 0.197], ["O", 0.7279, 0.1035, 0.8557], ["O", 0.1247, 0.7587, 0.9718], ["O", 0.9569, 0.8423, 0.8078], ["Mg", 0.4205, 0.8097, 0.089], ["Mg", 0.1154, 0.88, 0.7345], ["O", 0.8719, 0.5132, 0.4417], ["O", 0.0519, 0.6123, 0.7183], ["Mg", 0.7751, 0.795, 0.4581], ["O", 0.7339, 0.6636, 0.9241], ["O", 0.9997, 0.3896, 0.7511], ["Si", 0.8294, 0.8218, 0.2399], ["O", 0.0221, 0.3955, 0.3231], ["O", 0.5308, 0.5033, 0.8998], ["Si", 0.6676, 0.0295, 0.9615], ["Si", 0.8966, 0.8727, 0.6818], ["Si", 0.9895, 0.4334, 0.4546], ["Mg", 0.6891, 0.1621, 0.4923], ["Si", 0.7036, 0.4619, 0.1606], ["O", 0.514, 0.3019, 0.4337], ["Si", 0.9542, 0.5206, 0.7609], ["O", 0.846, 0.1185, 0.4533], ["Mg", 0.8461, 0.3314, 0.6722], ["O", 0.6076, 0.5077, 0.463], ["O", 0.43, 0.7067, 0.2308], ["Mg", 0.6649, 0.2173, 0.218], ["Mg", 0.6076, 0.6744, 0.1919], ["O", 0.5261, 0.0351, 0.9425], ["O", 0.8312, 0.5283, 0.6932], ["O", 0.3196, 0.1261, 0.0356], ["Mg", 0.4577, 0.1593, 0.3566], ["O", 0.1561, 0.0206, 0.8173], ["Mg", 0.7807, 0.2667, 0.9416]]}, "structure_after_r2scan": {"lattice_angstrom": [[11.243, -0.171, -0.024], [-0.171, 11.822, -0.223], [-0.024, -0.223, 11.684]], "sites_fractional": [["O", 0.4715, 0.9046, 0.6549], ["O", 0.9778, 0.3353, 0.5377], ["Mg", 0.6661, 0.9877, 0.2371], ["O", 0.9125, 0.1811, 0.2422], ["O", 0.4831, 0.2905, 0.833], ["Mg", 0.8906, 0.06, 0.1164], ["O", 0.9, 0.7521, 0.3341], ["Si", 0.2477, 0.7954, 0.4156], ["O", 0.7046, 0.4073, 0.0313], ["Mg", 0.4956, 0.4049, 0.3], ["O", 0.2832, 0.1413, 0.2891], ["Mg", 0.2256, 0.0644, 0.4395], ["O", 0.2719, 0.3958, 0.5814], ["Mg", 0.7139, 0.4975, 0.867], ["O", 0.5593, 0.7674, 0.8255], ["Mg", 0.1912, 0.0222, 0.9824], ["O", 0.8429, 0.1554, 0.6774], ["Mg", 0.4046, 0.1586, 0.8843], ["Mg", 0.9051, 0.5856, 0.2862], ["O", 0.0557, 0.0748, 0.3686], ["Mg", 0.2178, 0.6123, 0.7382], ["Mg", 0.1113, 0.1581, 0.2217], ["Mg", 0.0544, 0.918, 0.2586], ["Mg", 0.3236, 0.2565, 0.1412], ["O", 0.718, 0.8974, 0.9416], ["O", 0.4637, 0.9541, 0.1944], ["Mg", 0.9744, 0.0938, 0.5814], ["O", 0.9348, 0.3152, 0.0076], ["O", 0.3935, 0.7881, 0.4499], ["Mg", 0.6189, 0.8221, 0.6729], ["Mg", 0.0304, 0.6788, 0.5638], ["O", 0.7619, 0.5954, 0.1795], ["O", 0.405, 0.066, 0.4996], ["N", 0.6755, 0.8184, 0.2886], ["O", 0.6443, 0.7198, 0.5423], ["N", 0.3579, 0.0734, 0.7344], ["Si", 0.2453, 0.7752, 0.927], ["O", 0.1504, 0.1376, 0.61], ["Mg", 0.9237, 0.3391, 0.1976], ["Mg", 0.4093, 0.9194, 0.8239], ["Mg", 0.8668, 0.6385, 0.0446], ["Si", 0.421, 0.4075, 0.8768], ["O", 0.5056, 0.4089, 0.6393], ["Si", 0.5837, 0.3867, 0.5198], ["Si", 0.6552, 0.7698, 0.9348], ["Mg", 0.5022, 0.6332, 0.4876], ["Mg", 0.9823, 0.8596, 0.9846], ["N", 0.3347, 0.489, 0.7939], ["O", 0.6946, 0.3155, 0.5628], ["N", 0.9682, 0.5097, 0.1329], ["N", 0.4993, 0.258, 0.1862], ["O", 0.9996, 0.9386, 0.6248], ["N", 0.3696, 0.6046, 0.6055], ["Si", 0.7349, 0.0687, 0.7133], ["Mg", 0.1287, 0.3229, 0.6545], ["Si", 0.3339, 0.6164, 0.2695], ["O", 0.0932, 0.5357, 0.5055], ["O", 0.337, 0.6795, 0.9761], ["O", 0.2257, 0.668, 0.3487], ["O", 0.1522, 0.2933, 0.1387], ["Si", 0.9131, 0.0842, 0.342], ["N", 0.0658, 0.0049, 0.103], ["Si", 0.46, 0.0442, 0.6278], ["N", 0.8646, 0.9666, 0.2656], ["Mg", 0.2709, 0.5287, 0.0091], ["Mg", 0.2925, 0.9926, 0.2093], ["Si", 0.373, 0.4706, 0.6537], ["O", 0.5761, 0.755, 0.0479], ["Mg", 0.3458, 0.7784, 0.6208], ["Si", 0.9856, 0.4476, 0.0029], ["N", 0.7033, 0.0886, 0.0879], ["O", 0.757, 0.3717, 0.2432], ["Mg", 0.2583, 0.5303, 0.4765], ["O", 0.3124, 0.8923, 0.985], ["O", 0.6272, 0.1126, 0.3428], ["N", 0.7587, 0.9307, 0.681], ["O", 0.122, 0.4569, 0.9618], ["O", 0.5679, 0.4995, 0.1841], ["O", 0.3963, 0.534, 0.3603], ["O", 0.2672, 0.5404, 0.1733], ["N", 0.6014, 0.1079, 0.6505], ["Si", 0.2142, 0.1173, 0.7365], ["O", 0.9127, 0.5251, 0.9073], ["Mg", 0.761, 0.5895, 0.5605], ["Mg", 0.1826, 0.3052, 0.9606], ["Mg", 0.4501, 0.6344, 0.8484], ["Mg", 0.602, 0.2789, 0.718], ["O", 0.1814, 0.78, 0.5405], ["N", 0.3544, 0.3759, 0.0004], ["N", 0.2678, 0.7823, 0.7835], ["O", 0.7368, 0.3423, 0.8017], ["O", 0.8746, 0.7949, 0.113], ["Mg", 0.4898, 0.0948, 0.0977], ["Mg", 0.523, 0.3785, 0.0624], ["N", 0.2173, 0.9026, 0.3351], ["Mg", 0.4907, 0.8505, 0.3267], ["O", 0.8773, 0.7522, 0.594], ["O", 0.2031, 0.2401, 0.8041], ["Mg", 0.1269, 0.4492, 0.1975], ["O", 0.7345, 0.1016, 0.8584], ["O", 0.1139, 0.7592, 0.9743], ["O", 0.9505, 0.844, 0.8104], ["Mg", 0.4237, 0.8105, 0.0861], ["Mg", 0.1145, 0.8783, 0.7406], ["O", 0.879, 0.53, 0.4456], ["O", 0.0474, 0.6176, 0.7268], ["Mg", 0.7707, 0.7993, 0.4594], ["O", 0.7442, 0.6668, 0.9236], ["O", 0.0022, 0.3955, 0.7493], ["Si", 0.8232, 0.8266, 0.2434], ["O", 0.0297, 0.406, 0.3279], ["O", 0.536, 0.5006, 0.9001], ["Si", 0.6692, 0.0266, 0.9584], ["Si", 0.8911, 0.8667, 0.6849], ["Si", 0.9915, 0.4434, 0.4581], ["Mg", 0.6907, 0.1551, 0.4955], ["Si", 0.7083, 0.4664, 0.1601], ["O", 0.502, 0.3118, 0.4319], ["Si", 0.9523, 0.5211, 0.7661], ["O", 0.8498, 0.1074, 0.4606], ["Mg", 0.8487, 0.3287, 0.667], ["O", 0.6186, 0.5071, 0.4701], ["O", 0.4285, 0.7119, 0.2255], ["Mg", 0.6718, 0.2204, 0.2217], ["Mg", 0.6065, 0.6754, 0.1883], ["O", 0.5248, 0.0283, 0.9324], ["O", 0.8233, 0.5284, 0.7024], ["O", 0.3241, 0.1232, 0.0316], ["Mg", 0.4561, 0.1643, 0.3554], ["O", 0.1478, 0.0248, 0.8187], ["Mg", 0.7826, 0.2692, 0.9349]]}, "run_times": ["r²SCAN and HSE06 on the channel's crystal in our DFT code (4 atoms): 11 s on 16 vCPUs (Intel Xeon).", "melt, quench and vibrations of the glass with PET-MAD, 6 runs (131 atoms): 1,173 to 3,138 s each on 4 vCPUs (AMD EPYC, Intel Xeon).", "r²SCAN relaxation of the glass in our DFT code, 6 runs (131 atoms): 105 to 505 s each on 16 vCPUs (AMD EPYC, Intel Xeon).", "levels of the glass in our DFT code, once with HSE06 and twice with dielectric-dependent PBE0, 6 runs (131 atoms): 278 to 562 s each on 16 vCPUs (AMD EPYC, Intel Xeon).", "melt and quench of the insulator on the channel with PET-MAD, 10 runs (314 atoms): 866 to 1,285 s each on 16 vCPUs (AMD EPYC, Intel Xeon).", "r²SCAN relaxation of the stack in our DFT code, 10 runs (404 atoms): 358 to 999 s each on 16 vCPUs (AMD EPYC, Intel Xeon)."]}